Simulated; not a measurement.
{"formula": "Ag5VS4Br2", "space_group": "Amm2", "property": "relaxed structure and formation energy", "method": {"name": "r²SCAN", "program": "dft", "known_error": "On compounds other than oxides and halides in our tests, it missed measured formation enthalpies by 0.06 eV per atom and volumes by 1.6% on average. Its competing phases and elements may have used any of our builds. Put on one zero, their energies agreed within 0.13 meV per atom in nine of ten, but about one magnetic run in fifty ended in another state."}, "notes": ["A learned potential took the relaxation's first steps, and DFT finished it. No distortion of lower symmetry was looked for, except any that an order of spins or orbitals brings, so the crystal may be unstable against one.", "The hull is built from a list of measured and predicted phases of these elements, in the same method. Most of those were relaxed by a learned potential and then loosely by DFT, which in a few left the potential's cell as it was.", "In our tests the cohesive energies of 22 transition metals missed by 0.4 eV per atom on average, and a compound carries its elements' errors in proportion.", "A label such as Ag1 counts that element's sites, in the structure's order.", "Our list of phases has no other structure of this formula, so none was compared.", "r²SCAN puts Cu's and Ag's filled d levels too high, so such a compound's gap is typically 0.6 to 1.1 eV too narrow, and can close."], "caution": "Some of these results are doubtful; see the notes after them.", "structure": {"cell": {"a": 7.491, "b": 11.426, "c": 6.351}, "sites": [["Ag", "2a", 0, 0, 0], ["Ag", "8f", 0.2985, 0.1797, 0.4665], ["V", "2b", 0.5, 0, 0.0386], ["S", "4c", 0.2649, 0, 0.2402], ["S", "4e", 0.5, 0.1532, 0.8345], ["Br", "4d", 0, 0.1758, 0.7115]], "relaxed_in": "r²SCAN", "before_relaxation": {"source": "a calculated one, made by putting other elements into a structure from the Materials Project or the Crystallography Open Database and relaxing it with the learned potential PET-OMat", "space_group": "Amm2", "cell": {"a": 7.57, "b": 11.435, "c": 6.408}, "sites": [["Ag", "2a", 0, 0, 0], ["Ag", "8f", 0.3004, 0.1765, 0.4688], ["V", "2b", 0.5, 0, 0.0357], ["S", "4c", 0.2648, 0, 0.2354], ["S", "4e", 0.5, 0.1551, 0.8328], ["Br", "4d", 0, 0.1739, 0.7077]]}}, "values": {"formation_energy_eV_per_atom": -0.466, "energy_above_hull_meV_per_atom": 17, "cohesive_energy_eV_per_atom": 3.26, "band_gap_eV": 0.61, "gap_is_direct": true, "least_direct_gap_eV": 0.61, "density_g_per_cm3": 5.37, "volume_Å3_per_atom": 22.65, "magnetic_order": "none", "dimensions_of_bonding": 3, "is_polar": true, "nearest_neighbours_Å": {"V–S": 2.18, "Ag–S": 2.5, "Ag–Br": 2.72}, "neighbours": {"Ag1": "2 S at 2.50 Å and 2 Br at 2.72 Å [AgS₂Br₂ tetrahedron, angles 95 to 114°]", "Ag2": "3 S (1 at 2.52, 1 at 2.57 and 1 at 2.80 Å), 2 Br at 2.72 and 3.22 Å and 1 Ag at 3.02 Å", "V": "4 S at 2.18 Å [VS₄ tetrahedron]", "S1": "1 V at 2.18 Å and 3 Ag (1 at 2.50 and 2 at 2.52 Å)", "S2": "1 V at 2.18 Å and 4 Ag (2 at 2.57 and 2 at 2.80 Å)", "Br": "5 Ag (3 at 2.72 and 2 at 3.22 Å)"}, "shortest_distances_of_other_pairs_Å": {"Ag–V": 3.73}, "lowest_mixture_of_other_formulas": [{"formula": "Ag3VS4", "space_group": "Pmn2_1", "share_of_atoms": 0.667, "formation_energy_eV_per_atom": -0.497, "structure_is_from": "our own calculations"}, {"formula": "AgBr", "space_group": "Fm-3m", "share_of_atoms": 0.333, "formation_energy_eV_per_atom": -0.456, "structure_is_from": "the Materials Project"}], "energy_above_that_mixture_meV_per_atom": 17}, "notes_on_the_results": {"notes": ["With a gap as narrow as this crystal's, r²SCAN can put the wrong valley lowest, as it does in Ge.", "Through its 2 S and 2 Br, Ag1 shares corners with 12 Ag (Ag–S/Br–Ag 92 to 115°) and 2 V. Through its 3 S and 2 Br, Ag2 shares edges with 4 Ag, and corners with 8 Ag (Ag–S/Br–Ag 92 to 148°) and 3 V. Through its 4 S, V shares corners with 14 Ag.", "The formation energy is relative to fcc Ag, bcc V, orthorhombic S₈ and solid Br₂.", "No lower state came from starting with parallel spins.", "The band gap is direct, at the zone-boundary point k = (0, 1, 0). Here k is in the reciprocal axes of the conventional cell."]}, "run_times": {"relaxation_and_ground_state": ["r²SCAN single point, 5 runs (12 atoms): from 7 s (48 k-points, light settings) to 32 s (192 k-points) on 4 vCPUs (AMD EPYC), summing to 90 s.", "r²SCAN relaxation (12 atoms, 72 k-points, 5 steps): 11 s on 16 vCPUs (AMD EPYC).", "r²SCAN single point with band energies (12 atoms, 90 k-points, bands at 106 k-points): 15 s on 16 vCPUs (AMD EPYC).", "r²SCAN single point with band energies (12 atoms, 90 k-points, bands at 4 k-points): 14 s on 4 vCPUs (AMD EPYC).", "Together these used 14 vCPU-minutes."]}}